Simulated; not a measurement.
{"material": "amorphous Si₇₇B₂₃ oxynitride with 23% N", "nominal_atomic_percent": {"B": 8.55, "N": 14.45, "O": 48.38, "Si": 28.62}, "how_its_cells_were_made": "The learned potential PET-MAD-S 1.6 cooled 6 melts of about 100 atoms (starting temperature 4200 to 4500 K) at 120 K/ps, with its pressure corrected to DFT's, to 45% of their starting temperature, and then to 300 K in a few ps. VASP, in r²SCAN+rVV10 without spin, then relaxed each glass's atoms and volume at 0 K. Springs kept the hot anions from pairing. So fast a quench leaves more disorder than a real glass has, and the composition may really crystallise or unmix.", "caution": "Some of these results are doubtful; see the notes after them.", "cells": 6, "density": {"method": "The volume that VASP's r²SCAN+rVV10 gave after the learned potential's quench.", "known_error": "It was 4% from the measured density (root mean square) in 45 oxide glasses and dense films.", "g_per_cm3": 2.32}, "thermal_conductivity": {"method": "Calculated by the harmonic theory of Allen and Feldman, in r²SCAN+rVV10 without spin, by our plane-wave PAW DFT code. That relaxed each cell's atoms again at its volume, to 0.003 eV/Å, and found its force constants by perturbation theory, at 500 eV and Γ. They were interpolated to 4×4×4 wavevectors, with the long-ranged forces of the Born charges. A mode's diffusivity sums its couplings to the others by the heat flux, and we gave that sum's delta function a Gaussian's standard deviation of 1.6 to 1.8 meV, which is four spacings of the lower half of the modes. The modes have Bose–Einstein statistics, and the structure is frozen at every temperature. Anharmonicity, the long free paths of sound waves, any electrons' heat and a film's interfaces are left out.", "known_error": "It usually reads low, and it failed its check on films. For about 55 bulk oxide glasses at room temperature, it gave a median 0.8 of the measured value, and 0.65 to 1.1 for eight in ten. About a quarter of those were measured as diffusivities, which we multiplied by our own heat capacities. For 19 oxide and nitride films the median was 0.8 too, but that range was 0.5 to 1.6, and it predicted the changes between one laboratory's films no better than assuming none. In–Zn and In–Ga–Zn oxides read 0.45 to 0.75, and no oxide of Hf or Zr could be checked. Other temperatures are nearly unchecked, and the cold values can be much lower still, as Si₃N₄'s was at 100 K.", "numerical_tests": "In tests on three to fourteen oxide cells each, other k-points, a higher cutoff or HSE06 moved the value at 300 K by under 2%. Twice the atoms moved Al₂O₃'s by 2%, and SiO₂'s by −1 ± 8%. VASP's force constants, with our own sum, agreed within 3% in two cells.", "at_300_k_w_per_m_k": 0.907, "its_standard_error_over_the_cells": 0.01, "by_cell_at_300_k_w_per_m_k": {"1": 0.917, "2": 0.88, "3": 0.855, "4": 0.947, "5": 0.897, "6": 0.945}, "thermal_diffusivity_at_300_k_mm2_per_s": 0.523, "by_temperature_w_per_m_k": {"100 K": 0.412, "150 K": 0.597, "200 K": 0.731, "250 K": 0.831, "300 K": 0.907, "400 K": 1.01, "500 K": 1.08, "600 K": 1.12}}, "minimum_thermal_conductivity": {"method": "Cahill and Pohl's formula, for comparison, with the speeds of sound from Voigt's averages of VASP's r²SCAN+rVV10 elastic constants. For those a learned potential proposed how the ions follow a strain.", "known_error": "For about 75 oxides and nitrides, the value at 300 K was a median 1.0 times the measured one, and 0.7 to 1.6 for eight in ten. Such cells' Young's moduli average about a fifth under the measured ones, so the speeds are probably a tenth low.", "longitudinal_and_transverse_speeds_km_per_s": [6.5, 3.84], "at_300_k_w_per_m_k": 1.2, "at_high_temperature_w_per_m_k": 1.4}, "thermodynamics": {"method": "Our harmonic sums over the same r²SCAN+rVV10 modes of our DFT code, at constant volume.", "known_error": "They weren't checked against measurements. They leave out anharmonicity, expansion, the glass transition and the configurational entropy.", "heat_capacity_j_per_g_k": {"100 K": 0.243, "150 K": 0.396, "200 K": 0.531, "250 K": 0.648, "300 K": 0.748, "400 K": 0.903, "500 K": 1.01, "600 K": 1.09}, "vibrational_entropy_at_300_k_j_per_k_and_mole_of_atoms": 12.5, "zero_point_energy_mev_per_atom": 112.0}, "vibrations": {"method": "Our sums over the same harmonic r²SCAN+rVV10 modes and Allen–Feldman diffusivities of our DFT code, with the cells pooled. A participation ratio is 1 where all atoms share a mode's energy equally.", "known_error": "They weren't checked against measurements. In four cells of various glasses, VASP's wavenumbers agreed within about 5 cm⁻¹ (root mean square). So small a cell describes the lowest band poorly, and overstates a localised mode's participation ratio.", "columns": ["per cent of the modes", "their mean diffusivity in mm²/s", "per cent of the conductivity at 300 K", "their mean participation ratio at Γ", "per cent of the infrared intensity at Γ, by the Born charges of every cell"], "by_wavenumber_per_cm": {"0 to 100": [4.5, 0.95, 14.5, 0.42, 0.0], "100 to 200": [10.2, 0.749, 24.8, 0.46, 0.2], "200 to 300": [11.0, 0.642, 21.4, 0.46, 0.7], "300 to 400": [12.1, 0.516, 16.9, 0.47, 3.1], "400 to 500": [10.8, 0.369, 9.4, 0.43, 6.2], "500 to 600": [6.5, 0.297, 3.8, 0.38, 3.7], "600 to 700": [6.8, 0.307, 3.3, 0.29, 3.4], "700 to 800": [7.0, 0.266, 2.4, 0.3, 5.7], "800 to 900": [6.4, 0.187, 1.2, 0.25, 10.6], "900 to 1000": [5.9, 0.143, 0.6, 0.16, 14.1], "1000 to 1100": [6.5, 0.186, 0.7, 0.16, 20.4], "1100 to 1200": [6.1, 0.236, 0.6, 0.18, 13.8], "1200 to 1300": [2.6, 0.192, 0.2, 0.09, 5.1], "1300 to 1400": [1.7, 0.145, 0.1, 0.05, 5.2], "1400 to 1500": [1.1, 0.124, 0.0, 0.03, 4.3], "1500 to 1600": [0.1, 0.041, 0.0, 0.02, 0.4], "1600 to 1700": [0.1, 0.006, 0.0, 0.03, 0.1], "1800 to 1900": [0.2, 0.047, 0.0, 0.03, 1.3], "1900 to 2000": [0.2, 0.068, 0.0, 0.02, 1.4], "2000 to 2100": [0.1, 0.012, 0.0, 0.02, 0.4]}}, "dielectric_response": {"method": "Perturbation theory in r²SCAN+rVV10 by our DFT code, on a shifted 2×2×2 mesh, with the ions' part from the harmonic modes at Γ. One soft mode can dominate that part in a cell, so these are medians over every cell.", "known_error": "These weren't themselves checked against measurements. In 356 oxide cells both constants were a median 2% above those of a method in VASP, whose static constant erred by about 25% against measured oxides. That one was 1.6 to 1.8 times too high for five of nine films with much La or Zr, and only 0.4 to 0.6 of the four highest measured constants, those of Nb₂O₅, SrTa₂O₆, LaLuO₃ and a bismuth borate.", "electronic_dielectric_constant": 2.48, "static_dielectric_constant": 4.51, "mean_born_charges_e": {"B": 2.14, "N": -1.96, "O": -1.68, "Si": 3.2}}, "notes_on_the_results": {"caution": ["In these cells, as last relaxed in r²SCAN+rVV10 by our DFT code, boron has only two neighbours within 2 Å at 9 of 51 sites. The learned potential's fast quench often leaves such atoms, which a real glass needn't have. In r²SCAN+rVV10, cells with them typically have a harmonic mode at 1,800 to 2,100 cm⁻¹, which cells without them lack."]}, "run_times": ["r²SCAN+rVV10 relaxation, perturbation theory with a field and Allen–Feldman sums in our DFT code, 6 runs (97 to 102 atoms): 342 to 487 s each on 16 vCPUs (AMD EPYC)."]}